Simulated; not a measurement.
{"material": "P6₃/mmc Ti₃Al(0001) on Fm-3m ScSb(100)", "family": "joints between two conductors", "design": {"substrate": "ScSb", "film": "Ti3Al", "fit": 1}, "method": "One abrupt interface between two stoichiometric slabs in vacuum, at 0 K, with the film strained to the substrate. Indices are on the axes of each space group's standard setting. Each crystal was relaxed beforehand in r²SCAN+rVV10 in VASP. The learned potential PET-MAD ranked its faces and endings, and with D3 chose the arrangement, and but for magnetic metals and some other magnets set the film's thinning and inner displacements and each slab's far face, which DFT holds as they are. r²SCAN+rVV10 in our DFT code (PAW, 480 eV, dipole correction) relaxed up to 6 Å on each side of the interface, and the same atoms of each slab alone, for up to three pairs of endings. The values are those of the pair with the highest work of separation less the cost of its two cuts, which is the potential's less what the bare slabs gain in DFT.", "check_against_measurements": {"summary": "The works were compared with published values for 30 pairs. The 6 pairs of solid elements, whose values rest on estimated surface energies, were 0.27 J/m² off (root mean square), but the 24 of a metal on a carbide, nitride or boride, mostly measured as liquid drops and then raised by 28% (the median by which the solid metals' calculated surface energies exceed their liquids' measured surface tensions), were 1.3 J/m² too high on average, and their differences hardly beat predicting none (1.15 against 1.26 J/m²). The work functions of 41 faces, nearly all of elements, were 0.31 eV off, and 0.11 eV too low on average. Works between other compounds, and the distance, are unchecked. About a fifth of the library was added after this comparison: most of its magnets, ordered alloys and semimetals, every crystal of over 24 atoms, and those with Pr, Nd or a noble gas.", "properties": {"work of separation": {"bar": "missed, with an error in a change of 1.18 J/m², against a bar of 0.45 and 1.44 for predicting no change", "least_change_taken_as_resolved": "1.45 J/m²"}, "contact potential": {"bar": "missed, with an error in a change of 0.41 eV, against a bar of 0.30 and 0.82 for predicting no change", "least_change_taken_as_resolved": "0.45 eV"}}}, "warnings": ["Nothing tests how far the two crystals would react in time, or whether this interface could be grown. Other faces, endings or oxygen contents can give very different values."], "substrate": {"formula": "ScSb", "space_group": "Fm-3m", "lattice_lengths_A": [5.872, 5.872, 5.872], "face": "(100)", "cells_in_the_ending": 1, "outer_planes_before_relaxing": "ScSb, ScSb at 2.9 Å", "on_the_relaxed_bare_face": "each element's outermost atom lies at a depth of 0.0 Å for Sb and 0.3 Å for Sc", "bare_work_function_eV": 4.27}, "film": {"formula": "Ti3Al", "space_group": "P6_3/mmc", "lattice_lengths_A": [5.74, 5.74, 4.624], "face": "(0001)", "cells_in_the_ending": 1, "outer_planes_before_relaxing": "Ti₃Al, Ti₃Al at 2.3 Å", "on_the_relaxed_bare_face": "each element's outermost atom lies at a depth of 0.0 Å for Al and 0.1 Å for Ti", "note": "The lattice lengths are the unstrained crystal's, and the bare levels the strained film's.", "bare_work_function_eV": 4.36}, "fit": "3 cells of Ti₃Al(0001) on 5 of ScSb(100), with [11-20] along [001], in 86.2 Å² and 100 atoms; the film is strained by +2.3% and −1.6% in the plane and −0.1% along its normal", "values": {"work_of_separation_J_per_m2": 2.43, "shortest_distance_across_A": 2.7, "contact_potential_eV": 0.09}, "standard_errors": {}, "definitions": {"work_of_separation_J_per_m2": "The energy to part the interface into two relaxed slabs, with the film still strained.", "shortest_distance_across_A": "The shortest distance between an atom of the substrate and one of the film.", "contact_potential_eV": "The film's work function less the substrate's, on the bare faces that join."}, "search": ["the learned potential PET-MAD, with D3's dispersion, relaxed 32 placings, and has a work of separation of 2.59 J/m² for this one", "ScSb ends, before relaxing and in one cell of its face, in ScSb, ScSb at 2.9 Å", "Ti₃Al ends, before relaxing and in one cell of its face, in Ti₃Al, Ti₃Al at 2.3 Å"], "other_endings": [], "bonding": "shortest distance across 2.70 Å (Ti–Sb, the film's atom first); contacts within 1.17 times their covalent radii and 0.7 Å of both atoms' shortest: Ti–Sb 12.8 per nm² at 2.70–3.22 Å, Al–Sb 2.3 per nm² at 2.73–2.79 Å, Al–Sc 3.5 per nm² at 2.81–3.31 Å, Ti–Sc 11.6 per nm² at 3.00–3.61 Å", "structure": {"cell_A": [[4.152, 4.152, 0.0], [-12.456, 8.304, 0.0], [0.0, 0.0, 34.56]], "symbols": "Sc Sb Sc Sb Sc Sb Sc Sb Sc Sb Sc Sb Sc Sb Sc Sb Sc Sb Sc Sb Sc Sb Sc Sb Sc Sb Sc Sb Sc Sb Sc Sb Sc Sb Sc Sb Sc Sb Sc Sb Ti Ti Ti Al Ti Ti Ti Al Ti Ti Ti Al Ti Ti Ti Al Ti Ti Ti Al Ti Ti Ti Al Ti Ti Ti Al Ti Ti Ti Al Ti Ti Ti Al Ti Ti Ti Al Ti Ti Ti Al Ti Ti Ti Al Ti Ti Ti Al Ti Ti Ti Al Ti Ti Ti Al", "substrate_atoms": 40, "positions_from_the_learned_potential_A": [[-6.23, 10.39, 7.22], [-8.3, 8.31, 6.92], [-8.3, 8.31, 9.95], [-6.23, 10.38, 10.04], [-6.29, 10.34, 12.95], [-8.35, 8.26, 12.85], [-8.54, 8.01, 15.63], [-6.35, 10.0, 16.01], [-2.08, 6.24, 7.22], [-4.15, 4.16, 6.92], [-4.15, 4.15, 9.95], [-2.08, 6.23, 10.04], [-2.05, 6.24, 12.96], [-4.14, 4.18, 12.86], [-4.2, 4.33, 15.67], [-1.98, 6.27, 16.0], [-6.23, 6.24, 7.22], [-4.15, 8.31, 6.92], [-4.15, 8.31, 9.95], [-6.23, 6.23, 10.04], [-6.24, 6.23, 12.93], [-4.16, 8.3, 12.83], [-4.1, 8.23, 15.62], [-6.3, 6.27, 15.97], [2.07, 2.08, 7.22], [-0.0, 0.01, 6.92], [0.0, 0.0, 9.95], [2.08, 2.08, 10.04], [-10.36, 10.39, 12.99], [0.0, 0.02, 12.97], [-12.32, 8.38, 15.84], [-10.17, 10.41, 16.07], [-2.08, 2.08, 7.22], [-0.0, 4.16, 6.92], [0.0, 4.15, 9.95], [-2.08, 2.08, 10.04], [-2.07, 2.11, 12.96], [0.03, 4.16, 12.94], [0.13, 4.11, 15.81], [-2.18, 2.27, 15.91], [-5.75, 8.3, 27.54], [-3.14, 7.63, 27.54], [-7.97, 6.08, 27.54], [-5.18, 5.51, 27.64], [-3.63, 5.98, 25.32], [-6.36, 6.7, 25.33], [-5.64, 3.96, 25.32], [-4.26, 8.75, 25.26], [-5.81, 8.29, 22.99], [-3.09, 7.58, 22.98], [-7.96, 6.15, 22.99], [-5.19, 5.52, 22.98], [-3.63, 5.96, 20.66], [-6.36, 6.66, 20.58], [-5.65, 3.94, 20.66], [-4.28, 8.74, 20.63], [-5.91, 8.2, 18.28], [-3.06, 7.5, 18.4], [-8.03, 6.1, 18.27], [-5.11, 5.39, 18.41], [-0.22, 6.92, 27.54], [-1.76, 2.09, 27.54], [-2.44, 4.7, 27.54], [0.36, 4.12, 27.64], [1.91, 4.59, 25.32], [-0.82, 5.32, 25.33], [-0.1, 2.58, 25.32], [-2.87, 3.21, 25.26], [-0.27, 6.91, 22.99], [-1.71, 2.04, 22.98], [-2.42, 4.77, 22.99], [0.35, 4.14, 22.98], [1.89, 4.59, 20.76], [-0.86, 5.33, 20.7], [-0.11, 2.57, 20.77], [-2.89, 3.2, 20.68], [-0.23, 6.78, 18.32], [-1.62, 1.96, 18.51], [-2.36, 4.65, 18.33], [0.34, 4.1, 18.61], [1.17, 1.38, 27.54], [-8.68, 9.01, 27.54], [3.1, 3.31, 27.54], [-6.56, 11.04, 27.64], [-9.16, 7.36, 25.32], [-11.9, 8.09, 25.33], [-7.02, 9.5, 25.32], [-9.79, 10.13, 25.26], [1.11, 1.37, 22.99], [-8.63, 8.96, 22.98], [3.12, 3.38, 22.99], [-6.57, 11.06, 22.98], [-9.11, 7.4, 20.62], [-11.88, 8.09, 20.72], [-6.98, 9.55, 20.6], [-9.77, 10.14, 20.73], [1.09, 1.44, 18.51], [-8.58, 9.19, 18.35], [3.09, 3.47, 18.53], [-6.55, 11.26, 18.41]], "relaxed_positions_A": [[-6.23, 10.39, 7.22], [-8.3, 8.31, 6.92], [-8.3, 8.31, 9.95], [-6.23, 10.38, 10.04], [-6.25, 10.34, 12.96], [-8.31, 8.26, 12.84], [-8.39, 8.06, 15.61], [-6.24, 10.1, 16.02], [-2.08, 6.24, 7.22], [-4.15, 4.16, 6.92], [-4.15, 4.15, 9.95], [-2.08, 6.23, 10.04], [-2.04, 6.23, 12.96], [-4.12, 4.16, 12.86], [-4.11, 4.29, 15.69], [-1.95, 6.28, 16.02], [-6.23, 6.24, 7.22], [-4.15, 8.31, 6.92], [-4.15, 8.31, 9.95], [-6.23, 6.23, 10.04], [-6.21, 6.2, 12.95], [-4.15, 8.28, 12.82], [-4.09, 8.23, 15.61], [-6.24, 6.23, 16.0], [2.07, 2.08, 7.22], [-0.0, 0.01, 6.92], [0.0, 0.0, 9.95], [2.08, 2.08, 10.04], [-10.35, 10.38, 13.0], [0.04, -0.0, 12.92], [-12.3, 8.37, 15.82], [-10.15, 10.38, 16.08], [-2.08, 2.08, 7.22], [-0.0, 4.16, 6.92], [0.0, 4.15, 9.95], [-2.08, 2.08, 10.04], [-2.03, 2.08, 12.97], [0.04, 4.15, 12.94], [0.13, 4.11, 15.84], [-2.11, 2.19, 15.87], [-5.8, 8.32, 27.56], [-3.19, 7.65, 27.56], [-8.02, 6.1, 27.57], [-5.23, 5.53, 27.67], [-3.67, 6.0, 25.34], [-6.41, 6.72, 25.35], [-5.69, 3.98, 25.34], [-4.3, 8.77, 25.29], [-5.85, 8.31, 23.01], [-3.14, 7.6, 23.01], [-8.0, 6.17, 23.01], [-5.23, 5.54, 23.01], [-3.67, 5.98, 20.66], [-6.41, 6.69, 20.58], [-5.69, 3.95, 20.66], [-4.32, 8.77, 20.64], [-5.96, 8.24, 18.27], [-3.09, 7.53, 18.4], [-8.1, 6.15, 18.26], [-5.13, 5.42, 18.43], [-0.27, 6.94, 27.56], [-1.81, 2.11, 27.56], [-2.49, 4.72, 27.57], [0.31, 4.14, 27.67], [1.86, 4.61, 25.34], [-0.87, 5.34, 25.35], [-0.15, 2.6, 25.34], [-2.92, 3.23, 25.29], [-0.32, 6.93, 23.01], [-1.75, 2.06, 23.01], [-2.47, 4.79, 23.01], [0.3, 4.15, 23.01], [1.86, 4.61, 20.78], [-0.9, 5.35, 20.73], [-0.16, 2.58, 20.78], [-2.94, 3.23, 20.73], [-0.25, 6.82, 18.38], [-1.69, 2.04, 18.53], [-2.4, 4.68, 18.4], [0.31, 4.13, 18.64], [1.12, 1.4, 27.56], [-8.73, 9.03, 27.56], [3.05, 3.33, 27.57], [-6.61, 11.06, 27.67], [-9.21, 7.38, 25.34], [-11.94, 8.1, 25.35], [-7.07, 9.52, 25.34], [-9.84, 10.15, 25.29], [1.07, 1.39, 23.01], [-8.67, 8.98, 23.01], [3.07, 3.4, 23.01], [-6.62, 11.07, 23.01], [-9.16, 7.42, 20.65], [-11.94, 8.11, 20.74], [-7.04, 9.54, 20.63], [-9.83, 10.16, 20.73], [1.01, 1.47, 18.5], [-8.65, 9.14, 18.4], [3.05, 3.52, 18.51], [-6.63, 11.24, 18.47]], "largest_force_eV_per_A": 0.05}, "run_times": ["structure search with the learned potential PET-MAD and D3 (100 atoms): 87 s on 16 vCPUs (AMD EPYC).", "r²SCAN+rVV10 relaxation of a slab in our DFT code, 3 runs (40 to 100 atoms): 41 to 408 s each on 16 vCPUs (AMD EPYC, Intel Xeon).", "r²SCAN+rVV10 single point of a slab in our DFT code, 3 runs (40 to 100 atoms): 20 to 197 s each on 16 vCPUs (AMD EPYC, Intel Xeon)."]}